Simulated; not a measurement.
{"series": "Zr through sheets with a divacancy", "what_changes": "the sheet", "about": "These values are gathered from the members' own records, and the series may have further members that aren't given here. A pair of members is compared in the methods that have both. The methods disagree on it if two put it in opposite orders, each by more than any stated margin, and it's otherwise too close to tell if one is within that margin. Signs are counted likewise. A percentage is null where the mean size is within the margin. Agreement between methods doesn't show that they're right.", "quantities": [{"quantity": "the barrier for one neutral atom to pass through, from where it lands on the upper face (0 where it falls into the opening; a low one can hide a deep trap, as it leaves out the energy to get away), in eV", "methods_and_checks": ["Plane-wave PAW DFT in our DFT code, on a neutral, free-standing sheet. r²SCAN+rVV10 (in TaS₂ and NbS₂, rev-vdW-DF2) relaxed the minima and paths, which the learned potential PET-MAD-S 1.6 proposed, and the other functionals are single points at its structures. The barriers are unchecked, as we found no measured one for a metal's passage through a known opening. Against related measurements, mostly on supported sheets or bulk crystals, r²SCAN+rVV10 missed two of our marks. Taking a top under the free atom's energy plus 0.3 eV as passable, it gave 4 of 5 reported outcomes (3 of them inferred with DFT's help), but not the only one that was blocked, Au at bilayer silica. For K on graphene it gave a binding 46% (0.46 eV) stronger, and a height just over 7% lower, than those on graphite, against marks of 25% and 7%. It met our marks on 6 bond lengths in graphene's holes (1.2% off on average; 4 are EXAFS fits of N-doped carbon powders) and on adatoms' sites and magnetism (5 of 6 right, but not Co's site). The search can miss a lower path or minimum. A second one, with other random starts and twice the effort, moved 5 of 58 random cases' barriers by over 0.1 eV: one down by 0.4 eV (53%), and four up by 8 to 14%. Another learned potential led DFT to a barrier over 0.1 eV lower in 2 of 27 (by 4 to 5%), and to such a deeper minimum in 1 of 28 (by 7% of its binding). Cells about twice as large moved 10 barriers by 0.05 eV on average (1.5% of their mean, but 45% of the smallest), and their binding energies by up to 7%, though the cases that depend most on the k-mesh weren't among them. In 4 cases VASP, on the same structures, differed by up to 0.02 eV in the barrier (at most 8%) and up to 0.13 eV in the binding energy (29% of that one)."], "members": [{"member": "graphene", "note": "In r²SCAN+rVV10 the opening holds the atom 6.3 eV more tightly than the perfect sheet does, so getting away costs more than passing.", "r²SCAN+rVV10": 2.36, "HSE06+rVV10": 2.41, "rev-vdW-DF2": 2.35, "RPBE": 2.2}, {"member": "monolayer h-BN", "note": "In r²SCAN+rVV10 the opening holds the atom 8.2 eV more tightly than the perfect sheet does, so getting away costs more than passing. A fresh run at the top of the path ended 0.14 eV over the relaxation's electronic state. The lower energy is given, and the other runs there started from the fresh one.", "r²SCAN+rVV10": 1.37, "HSE06+rVV10": 1.49, "rev-vdW-DF2": 1.48, "RPBE": 1.51}], "agreement": {"margin": 0.1, "all methods": {"on_each_member's_sign": {"agree": 2, "disagree": 0}, "on_each_pair's_order": {"agree": 1, "disagree": 0}}, "HSE06+rVV10 against r²SCAN+rVV10": {"on_each_member's_sign": {"agree": 2, "disagree": 0}, "on_each_pair's_order": {"agree": 1, "disagree": 0}, "mean_difference": 0.085, "mean_absolute_difference_as_percent_of_the_mean_size": 4.6, "mean_absolute_difference_in_changes_between_members_as_percent_of_their_mean_size": 7.1}, "rev-vdW-DF2 against r²SCAN+rVV10": {"on_each_member's_sign": {"agree": 2, "disagree": 0}, "on_each_pair's_order": {"agree": 1, "disagree": 0}, "mean_difference": 0.05, "mean_absolute_difference_as_percent_of_the_mean_size": 3.2, "mean_absolute_difference_in_changes_between_members_as_percent_of_their_mean_size": 12.1}, "RPBE against r²SCAN+rVV10": {"on_each_member's_sign": {"agree": 2, "disagree": 0}, "on_each_pair's_order": {"agree": 1, "disagree": 0}, "mean_difference": -0.01, "mean_absolute_difference_as_percent_of_the_mean_size": 8.0, "mean_absolute_difference_in_changes_between_members_as_percent_of_their_mean_size": 30.3}}}, {"quantity": "the atom's binding energy in the deepest minimum that was found at the opening with the sheet's atoms in their places, from the free atom (positive where it binds), in eV", "methods_and_checks": ["Plane-wave PAW DFT in our DFT code, on a neutral, free-standing sheet. r²SCAN+rVV10 (in TaS₂ and NbS₂, rev-vdW-DF2) relaxed the minima and paths, which the learned potential PET-MAD-S 1.6 proposed, and the other functionals are single points at its structures. The barriers are unchecked, as we found no measured one for a metal's passage through a known opening. Against related measurements, mostly on supported sheets or bulk crystals, r²SCAN+rVV10 missed two of our marks. Taking a top under the free atom's energy plus 0.3 eV as passable, it gave 4 of 5 reported outcomes (3 of them inferred with DFT's help), but not the only one that was blocked, Au at bilayer silica. For K on graphene it gave a binding 46% (0.46 eV) stronger, and a height just over 7% lower, than those on graphite, against marks of 25% and 7%. It met our marks on 6 bond lengths in graphene's holes (1.2% off on average; 4 are EXAFS fits of N-doped carbon powders) and on adatoms' sites and magnetism (5 of 6 right, but not Co's site). The search can miss a lower path or minimum. A second one, with other random starts and twice the effort, moved 5 of 58 random cases' barriers by over 0.1 eV: one down by 0.4 eV (53%), and four up by 8 to 14%. Another learned potential led DFT to a barrier over 0.1 eV lower in 2 of 27 (by 4 to 5%), and to such a deeper minimum in 1 of 28 (by 7% of its binding). Cells about twice as large moved 10 barriers by 0.05 eV on average (1.5% of their mean, but 45% of the smallest), and their binding energies by up to 7%, though the cases that depend most on the k-mesh weren't among them. In 4 cases VASP, on the same structures, differed by up to 0.02 eV in the barrier (at most 8%) and up to 0.13 eV in the binding energy (29% of that one)."], "members": [{"member": "graphene", "r²SCAN+rVV10": 8.13, "HSE06+rVV10": 8.53, "rev-vdW-DF2": 7.94, "RPBE": 6.88}, {"member": "monolayer h-BN", "note": "A fresh run at the top of the path ended 0.14 eV over the relaxation's electronic state. The lower energy is given, and the other runs there started from the fresh one.", "r²SCAN+rVV10": 9.26, "HSE06+rVV10": 9.64, "rev-vdW-DF2": 9.34, "RPBE": 8.5}], "agreement": {"margin": 0.1, "all methods": {"on_each_member's_sign": {"agree": 2, "disagree": 0}, "on_each_pair's_order": {"agree": 1, "disagree": 0}}, "HSE06+rVV10 against r²SCAN+rVV10": {"on_each_member's_sign": {"agree": 2, "disagree": 0}, "on_each_pair's_order": {"agree": 1, "disagree": 0}, "mean_difference": 0.39, "mean_absolute_difference_as_percent_of_the_mean_size": 4.5, "mean_absolute_difference_in_changes_between_members_as_percent_of_their_mean_size": 1.8}, "rev-vdW-DF2 against r²SCAN+rVV10": {"on_each_member's_sign": {"agree": 2, "disagree": 0}, "on_each_pair's_order": {"agree": 1, "disagree": 0}, "mean_difference": -0.055, "mean_absolute_difference_as_percent_of_the_mean_size": 1.6, "mean_absolute_difference_in_changes_between_members_as_percent_of_their_mean_size": 23.9}, "RPBE against r²SCAN+rVV10": {"on_each_member's_sign": {"agree": 2, "disagree": 0}, "on_each_pair's_order": {"agree": 1, "disagree": 0}, "mean_difference": -1.01, "mean_absolute_difference_as_percent_of_the_mean_size": 11.6, "mean_absolute_difference_in_changes_between_members_as_percent_of_their_mean_size": 43.4}}}]}